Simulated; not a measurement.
{"formula": "KNaMg2Si4O10F2", "space_group": "C2/m", "property": "dielectric response", "method": {"name": "r²SCAN perturbation theory, at 0 K", "program": "dft", "known_error": "In our tests against measurements, in r²SCAN, electronic permittivities of main-group and closed-shell compounds were typically 4% too high (65 crystals), and static ones under 20 were 4% off (85, mostly measured at room temperature)."}, "notes": ["The indices and the reflectance, at normal incidence, hold well below the gap and above the vibrations, and the polarisability is by Clausius and Mossotti's relation. A single permittivity is a mean over directions, and the single index and the reflectance follow from the mean electronic permittivity. The principal indices are listed lowest first, and the birefringence is their spread.", "Tensors have x along a and y in the plane of a and b, and a Born tensor is that of the atom at its site's listed position, with a row for each direction of the field. An element's sites are numbered in the structure's order.", "The listed frequencies are harmonic, at Γ and transverse, with each degenerate set given once. Stability away from Γ wasn't calculated.", "The remaining notes are on the crystal's structure and ground state.", "The gap in r²SCAN is typically 20 to 30% too narrow, by our tests."], "structure": {"cell": {"a": 5.291, "b": 9.079, "c": 10.238, "beta": 101.25}, "sites": [["K", "2a", 0, 0, 0], ["Na", "2d", 0, 0.5, 0.5], ["Mg", "4h", 0, 0.1659, 0.5], ["Si", "8j", 0.0816, 0.33, 0.2259], ["O", "4i", 0.447, 0, 0.8307], ["O", "8j", 0.1407, 0.3187, 0.3833], ["O", "8j", 0.1909, 0.2473, 0.8403], ["F", "4i", 0.0945, 0, 0.3913]], "relaxed_in": "r²SCAN", "starting_structure": "a calculated one from the Materials Project"}, "values": {"static_permittivity": 6.18, "electronic_permittivity": 2.37, "ionic_permittivity": 3.81, "refractive_index": 1.54, "principal_refractive_indices": [1.523, 1.545, 1.548], "birefringence": 0.025, "reflectance_below_the_gap": 0.045, "electronic_polarisability_Å3_per_formula_unit": 18.0, "static_permittivity_tensor": [[6.74, 0, -0.01], [0, 6.26, 0], [-0.01, 0, 5.54]], "electronic_permittivity_tensor": [[2.4, 0, 0.01], [0, 2.39, 0], [0.01, 0, 2.32]], "born_charges_e": [{"site": "K", "mean": 1.25, "tensor": [[1.19, 0, 0], [0, 1.21, 0], [0, 0, 1.35]]}, {"site": "Na", "mean": 0.99, "tensor": [[1.0, 0, -0.04], [0, 1.02, 0], [-0.07, 0, 0.95]]}, {"site": "Mg", "mean": 1.99, "tensor": [[1.99, 0, 0.05], [0, 1.95, 0], [0.09, 0, 2.02]]}, {"site": "Si", "mean": 3.14, "tensor": [[3.38, 0.04, 0.03], [0.01, 3.35, -0.06], [0.02, -0.02, 2.7]]}, {"site": "O1", "mean": -1.74, "tensor": [[-1.13, 0, -0.03], [0, -2.85, 0], [-0.02, 0, -1.23]]}, {"site": "O2", "mean": -1.58, "tensor": [[-1.49, -0.09, -0.03], [-0.07, -1.35, 0.13], [-0.05, 0.12, -1.9]]}, {"site": "O3", "mean": -1.71, "tensor": [[-2.34, 0.66, 0], [0.67, -1.49, 0], [0.01, 0, -1.29]]}, {"site": "F", "mean": -1.08, "tensor": [[-1.04, 0, 0.01], [0, -1.25, 0], [0, 0, -0.96]]}], "infrared_active_frequencies_cm-1": [75, 86, 99, 108, 126, 158, 193, 212, 286, 288, 326, 333, 338, 375, 385, 410, 424, 441, 457, 466, 491, 531, 693, 738, 749, 934, 946, 980, 1053, 1064], "permittivity_that_each_adds": [0.63, 0.48, 0.56, 0.08, 0.01, 0.0, 0.01, 0.0, 0.01, 0.02, 0.12, 0.01, 0.04, 0.13, 0.03, 0.01, 0.12, 0.24, 0.33, 0.29, 0.14, 0.01, 0.01, 0.0, 0.0, 0.2, 0.19, 0.0, 0.13, 0.01], "other_optical_frequencies_cm-1": [95, 96, 105, 195, 247, 250, 283, 299, 327, 332, 348, 365, 388, 433, 448, 453, 465, 489, 529, 690, 753, 766, 933, 945, 991, 1071, 1148], "highest_polar_longitudinal_frequency_cm-1": 1144}, "ground_state": {"method": "r²SCAN", "program": "dft", "energy_above_hull_meV_per_atom": 0, "magnetic_order": "none"}, "notes_on_the_results": {"notes": ["Of the 3.81 that the ions add to the mean permittivity, 0.63 comes from the vibration at 75 cm⁻¹ (kinetic energy 88% K), 0.56 from that at 99 cm⁻¹ (74% K and 20% O) and 0.48 from that at 86 cm⁻¹ (90% K). The polar vibrations' mean frequency, weighted by what each adds and taken over inverse squares, is 124 cm⁻¹.", "The lowest optical vibration's kinetic energy is 88% K, and the highest one's 58% O and 42% Si.", "The structure's symmetry forbids piezoelectricity."]}, "run_times": {"this_property": ["r²SCAN DFPT Γ-point phonons, permittivity and Born charges with their ground state (20 atoms, 45 k-points, further k-points of its own for the field's response): 96 s on 4 vCPUs (Intel Xeon 6975P-C)."]}}